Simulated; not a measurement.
{"material": "amorphous Ba₂Ga₂O₅ on 4H-SiC", "family": "amorphous insulators on GaN and silicon carbide", "design": {"channel": "4H-SiC", "host": "Ba", "guest": "Ga", "share": 0.5, "nitrogen": 0}, "what": "one periodic stack of amorphous Ba₂Ga₂O₅ and 4H-SiC(0001), with two interfaces", "formula": "Ba22Ga22C120H24O67Si120", "method": "Quenched from the melt with the learned potential PET-MAD, and partly relaxed in r²SCAN with the channel's inner planes held. The barriers use this stack's line-up, HSE06 edges for the channel, and dielectric-dependent PBE0 edges for the vibrating glass. The channel is two mirrored halves, whose backs are capped with hydrogen and face each other across a gap.", "check_against_measurements": {"summary": "Barriers for holes were compared with 18 photoemission values from three groups, mostly of simple oxides on GaN. A change of insulator within one group's values was 0.63 eV off, against 1.03 eV for predicting no change, but among the metal oxides alone it was hardly better than predicting no change. Barriers for electrons failed the same check (1.6 eV off, no better than no change), and oxynitrides, the interface's own dipole and the other properties are unchecked.", "properties": {"barrier for holes": {"bar": "missed, with an error in a change of 0.63 eV, where 0.5 was allowed and predicting no change gives 1.03", "least_change_taken_as_resolved": "0.65 eV"}}, "failed": {"barrier for electrons": "an error in a change of 1.63 eV, against a bar of 0.50 and 1.60 for predicting no change"}}, "known_limit": "Against 12 measured cases on GaN and SiC, ten of this method's conduction edges were within about 0.8 eV, as often high as low. MgO's was about 3 eV too low, and that of an oxide of Al and Ti 1.5 eV too high. So a change in the barrier for electrons between insulators was no better than predicting none.", "caveats": ["By our own rule, a cell is partly crystallised if its cations' strongest Bragg peak is over half a perfect crystal's. Glassy ones have 0.15 to 0.4 of it, and some lie between.", "The hybrid's gaps of these glasses can miss those of real films by about 2 eV either way. Silica's is 9.9 eV against a measured 8.9 (Afanas'ev and Stesmans, 2000), and MgO's barriers on GaN are 2.3 eV for holes and 0.1 for electrons, against a measured 1.2 and 2.8 (Supardan and colleagues, 2019)."], "quench_ps": 13.8, "partly_crystallised": false, "strongest_bragg_peak_of_the_cations": 0.303, "barriers_ev": {"electrons": -0.937, "holes": 2.919}, "r2scan_gap_at_one_k_point_ev": 1.658, "largest_force_left_ev_angstrom": 0.081, "structure_from_learned_potential": {"lattice_angstrom": [[9.228, 5.328, 0.0], [-9.228, 5.328, 0.0], [0.0, 0.0, 49.14]], "sites_fractional": [["Si", 0.9953, 0.502, 0.5579], ["Si", 0.1626, 0.8329, 0.559], ["Si", 0.9963, 0.9952, 0.5597], ["Si", 0.1653, 0.34, 0.5595], ["Si", 0.3305, 0.6695, 0.5576], ["Si", 0.3322, 0.1698, 0.5614], ["Si", 0.4961, 0.509, 0.5579], ["Si", 0.6664, 0.8355, 0.5449], ["Si", 0.5054, 0.0062, 0.5587], ["Si", 0.6645, 0.3382, 0.5593], ["Si", 0.8287, 0.6687, 0.5579], ["Si", 0.8343, 0.1684, 0.5593], ["C", 0.1644, 0.6681, 0.5448], ["C", 0.334, 0.0027, 0.5466], ["C", 0.1637, 0.1686, 0.5475], ["C", 0.3291, 0.5029, 0.5446], ["C", 0.4979, 0.8355, 0.5444], ["C", 0.4966, 0.3378, 0.5463], ["C", 0.6646, 0.6674, 0.5428], ["C", 0.8343, 0.0028, 0.5443], ["C", 0.669, 0.1715, 0.5455], ["C", 0.8305, 0.5026, 0.5451], ["C", 0.9977, 0.8334, 0.5449], ["C", 0.9983, 0.335, 0.5455], ["Si", 0.1656, 0.6664, 0.5067], ["Si", 0.3334, 0.0014, 0.5076], ["Si", 0.1669, 0.1672, 0.5079], ["Si", 0.3314, 0.4993, 0.5066], ["Si", 0.4975, 0.8335, 0.5053], ["Si", 0.4986, 0.3333, 0.5075], ["Si", 0.6665, 0.6648, 0.5048], ["Si", 0.8358, 0.0024, 0.5055], ["Si", 0.6672, 0.1685, 0.5072], ["Si", 0.8331, 0.5003, 0.5069], ["Si", 0.0004, 0.8334, 0.5069], ["Si", 0.9997, 0.3339, 0.5071], ["C", 0.1667, 0.5, 0.4937], ["C", 0.3333, 0.8333, 0.4937], ["C", 0.1667, 1.0, 0.4937], ["C", 0.3333, 0.3333, 0.4937], ["C", 0.5, 0.6667, 0.4937], ["C", 0.5, 0.1667, 0.4937], ["C", 0.6667, 0.5, 0.4937], ["C", 0.8333, 0.8333, 0.4937], ["C", 0.6667, 1.0, 0.4937], ["C", 0.8333, 0.3333, 0.4937], ["C", 0.0, 0.6667, 0.4937], ["C", 0.0, 0.1667, 0.4937], ["Si", 0.1667, 0.5, 0.4552], ["Si", 0.3333, 0.8333, 0.4552], ["Si", 0.1667, 1.0, 0.4552], ["Si", 0.3333, 0.3333, 0.4552], ["Si", 0.5, 0.6667, 0.4552], ["Si", 0.5, 0.1667, 0.4552], ["Si", 0.6667, 0.5, 0.4552], ["Si", 0.8333, 0.8333, 0.4552], ["Si", 0.6667, 1.0, 0.4552], ["Si", 0.8333, 0.3333, 0.4552], ["Si", 0.0, 0.6667, 0.4552], ["Si", 0.0, 0.1667, 0.4552], ["C", 0.1667, 0.6667, 0.4424], ["C", 0.3333, 0.0, 0.4424], ["C", 0.1667, 0.1667, 0.4424], ["C", 0.3333, 0.5, 0.4424], ["C", 0.5, 0.8333, 0.4424], ["C", 0.5, 0.3333, 0.4424], ["C", 0.6667, 0.6667, 0.4424], ["C", 0.8333, 0.0, 0.4424], ["C", 0.6667, 0.1667, 0.4424], ["C", 0.8333, 0.5, 0.4424], ["C", 0.0, 0.8333, 0.4424], ["C", 0.0, 0.3333, 0.4424], ["Si", 0.1667, 0.6667, 0.4039], ["Si", 0.3333, 0.0, 0.4039], ["Si", 0.1667, 0.1667, 0.4039], ["Si", 0.3333, 0.5, 0.4039], ["Si", 0.5, 0.8333, 0.4039], ["Si", 0.5, 0.3333, 0.4039], ["Si", 0.6667, 0.6667, 0.4039], ["Si", 0.8333, 0.0, 0.4039], ["Si", 0.6667, 0.1667, 0.4039], ["Si", 0.8333, 0.5, 0.4039], ["Si", 0.0, 0.8333, 0.4039], ["Si", 0.0, 0.3333, 0.4039], ["C", 1.0, 0.5, 0.3913], ["C", 0.1667, 0.8333, 0.3913], ["C", 0.0, 0.0, 0.3913], ["C", 0.1667, 0.3333, 0.3913], ["C", 0.3333, 0.6667, 0.3913], ["C", 0.3333, 0.1667, 0.3913], ["C", 0.5, 0.5, 0.3913], ["C", 0.6667, 0.8333, 0.3913], ["C", 0.5, 1.0, 0.3913], ["C", 0.6667, 0.3333, 0.3913], ["C", 0.8333, 0.6667, 0.3913], ["C", 0.8333, 0.1667, 0.3913], ["Si", 1.0, 0.5, 0.3527], ["Si", 0.1667, 0.8333, 0.3527], ["Si", 0.0, 0.0, 0.3527], ["Si", 0.1667, 0.3333, 0.3527], ["Si", 0.3333, 0.6667, 0.3527], ["Si", 0.3333, 0.1667, 0.3527], ["Si", 0.5, 0.5, 0.3527], ["Si", 0.6667, 0.8333, 0.3527], ["Si", 0.5, 1.0, 0.3527], ["Si", 0.6667, 0.3333, 0.3527], ["Si", 0.8333, 0.6667, 0.3527], ["Si", 0.8333, 0.1667, 0.3527], ["C", 0.1667, 0.6667, 0.3399], ["C", 0.3333, 0.0, 0.3399], ["C", 0.1667, 0.1667, 0.3399], ["C", 0.3333, 0.5, 0.3399], ["C", 0.5, 0.8333, 0.3399], ["C", 0.5, 0.3333, 0.3399], ["C", 0.6667, 0.6667, 0.3399], ["C", 0.8333, 0.0, 0.3399], ["C", 0.6667, 0.1667, 0.3399], ["C", 0.8333, 0.5, 0.3399], ["C", 0.0, 0.8333, 0.3399], ["C", 0.0, 0.3333, 0.3399], ["H", 0.1667, 0.6667, 0.3181], ["H", 0.3333, 0.0, 0.3181], ["H", 0.1667, 0.1667, 0.3181], ["H", 0.3333, 0.5, 0.3181], ["H", 0.5, 0.8333, 0.3181], ["H", 0.5, 0.3333, 0.3181], ["H", 0.6667, 0.6667, 0.3181], ["H", 0.8333, 0.0, 0.3181], ["H", 0.6667, 0.1667, 0.3181], ["H", 0.8333, 0.5, 0.3181], ["H", 0.0, 0.8333, 0.3181], ["H", 0.0, 0.3333, 0.3181], ["Si", 0.9974, 0.5058, 0.9988], ["Si", 0.1642, 0.8355, 0.0005], ["Si", 0.0012, 0.0001, 0.9995], ["Si", 0.1682, 0.3322, 0.9985], ["Si", 0.3321, 0.6712, 0.9993], ["Si", 0.3371, 0.1692, 0.0005], ["Si", 0.4999, 0.5034, 0.0014], ["Si", 0.6695, 0.8395, 0.0005], ["Si", 0.5008, 0.0022, 0.9998], ["Si", 0.6715, 0.3359, 0.0013], ["Si", 0.8271, 0.6659, 0.999], ["Si", 0.8355, 0.1682, 0.9999], ["C", 0.1667, 0.6696, 0.0127], ["C", 0.3341, 0.0013, 0.0129], ["C", 0.1682, 0.1664, 0.0125], ["C", 0.3319, 0.5032, 0.0121], ["C", 0.4997, 0.8356, 0.0126], ["C", 0.5025, 0.3363, 0.0135], ["C", 0.6648, 0.6703, 0.0133], ["C", 0.8371, 0.0033, 0.0132], ["C", 0.6676, 0.1667, 0.0128], ["C", 0.8328, 0.503, 0.0134], ["C", 0.9974, 0.8328, 0.0124], ["C", 0.0016, 0.337, 0.0116], ["Si", 0.1666, 0.6669, 0.051], ["Si", 0.3334, 0.0001, 0.0512], ["Si", 0.1666, 0.1664, 0.0509], ["Si", 0.3327, 0.5008, 0.0509], ["Si", 0.4996, 0.8335, 0.0511], ["Si", 0.5005, 0.3339, 0.0515], ["Si", 0.6666, 0.6674, 0.0513], ["Si", 0.8344, 0.0007, 0.0513], ["Si", 0.6669, 0.1664, 0.0512], ["Si", 0.8335, 0.5008, 0.0512], ["Si", 0.9993, 0.8331, 0.0509], ["Si", 0.0004, 0.3341, 0.0504], ["C", 0.1667, 0.5, 0.0639], ["C", 0.3333, 0.8333, 0.0639], ["C", 0.1667, 1.0, 0.0639], ["C", 0.3333, 0.3333, 0.0639], ["C", 0.5, 0.6667, 0.0639], ["C", 0.5, 0.1667, 0.0639], ["C", 0.6667, 0.5, 0.0639], ["C", 0.8333, 0.8333, 0.0639], ["C", 0.6667, 1.0, 0.0639], ["C", 0.8333, 0.3333, 0.0639], ["C", 0.0, 0.6667, 0.0639], ["C", 0.0, 0.1667, 0.0639], ["Si", 0.1667, 0.5, 0.1025], ["Si", 0.3333, 0.8333, 0.1025], ["Si", 0.1667, 1.0, 0.1025], ["Si", 0.3333, 0.3333, 0.1025], ["Si", 0.5, 0.6667, 0.1025], ["Si", 0.5, 0.1667, 0.1025], ["Si", 0.6667, 0.5, 0.1025], ["Si", 0.8333, 0.8333, 0.1025], ["Si", 0.6667, 1.0, 0.1025], ["Si", 0.8333, 0.3333, 0.1025], ["Si", 0.0, 0.6667, 0.1025], ["Si", 0.0, 0.1667, 0.1025], ["C", 0.1667, 0.6667, 0.1153], ["C", 0.3333, 0.0, 0.1153], ["C", 0.1667, 0.1667, 0.1153], ["C", 0.3333, 0.5, 0.1153], ["C", 0.5, 0.8333, 0.1153], ["C", 0.5, 0.3333, 0.1153], ["C", 0.6667, 0.6667, 0.1153], ["C", 0.8333, 0.0, 0.1153], ["C", 0.6667, 0.1667, 0.1153], ["C", 0.8333, 0.5, 0.1153], ["C", 0.0, 0.8333, 0.1153], ["C", 0.0, 0.3333, 0.1153], ["Si", 0.1667, 0.6667, 0.1537], ["Si", 0.3333, 0.0, 0.1537], ["Si", 0.1667, 0.1667, 0.1537], ["Si", 0.3333, 0.5, 0.1537], ["Si", 0.5, 0.8333, 0.1537], ["Si", 0.5, 0.3333, 0.1537], ["Si", 0.6667, 0.6667, 0.1537], ["Si", 0.8333, 0.0, 0.1537], ["Si", 0.6667, 0.1667, 0.1537], ["Si", 0.8333, 0.5, 0.1537], ["Si", 0.0, 0.8333, 0.1537], ["Si", 0.0, 0.3333, 0.1537], ["C", 1.0, 0.5, 0.1664], ["C", 0.1667, 0.8333, 0.1664], ["C", 0.0, 0.0, 0.1664], ["C", 0.1667, 0.3333, 0.1664], ["C", 0.3333, 0.6667, 0.1664], ["C", 0.3333, 0.1667, 0.1664], ["C", 0.5, 0.5, 0.1664], ["C", 0.6667, 0.8333, 0.1664], ["C", 0.5, 1.0, 0.1664], ["C", 0.6667, 0.3333, 0.1664], ["C", 0.8333, 0.6667, 0.1664], ["C", 0.8333, 0.1667, 0.1664], ["Si", 1.0, 0.5, 0.205], ["Si", 0.1667, 0.8333, 0.205], ["Si", 0.0, 0.0, 0.205], ["Si", 0.1667, 0.3333, 0.205], ["Si", 0.3333, 0.6667, 0.205], ["Si", 0.3333, 0.1667, 0.205], ["Si", 0.5, 0.5, 0.205], ["Si", 0.6667, 0.8333, 0.205], ["Si", 0.5, 1.0, 0.205], ["Si", 0.6667, 0.3333, 0.205], ["Si", 0.8333, 0.6667, 0.205], ["Si", 0.8333, 0.1667, 0.205], ["C", 0.1667, 0.6667, 0.2178], ["C", 0.3333, 0.0, 0.2178], ["C", 0.1667, 0.1667, 0.2178], ["C", 0.3333, 0.5, 0.2178], ["C", 0.5, 0.8333, 0.2178], ["C", 0.5, 0.3333, 0.2178], ["C", 0.6667, 0.6667, 0.2178], ["C", 0.8333, 0.0, 0.2178], ["C", 0.6667, 0.1667, 0.2178], ["C", 0.8333, 0.5, 0.2178], ["C", 0.0, 0.8333, 0.2178], ["C", 0.0, 0.3333, 0.2178], ["H", 0.1667, 0.6667, 0.2396], ["H", 0.3333, 0.0, 0.2396], ["H", 0.1667, 0.1667, 0.2396], ["H", 0.3333, 0.5, 0.2396], ["H", 0.5, 0.8333, 0.2396], ["H", 0.5, 0.3333, 0.2396], ["H", 0.6667, 0.6667, 0.2396], ["H", 0.8333, 0.0, 0.2396], ["H", 0.6667, 0.1667, 0.2396], ["H", 0.8333, 0.5, 0.2396], ["H", 0.0, 0.8333, 0.2396], ["H", 0.0, 0.3333, 0.2396], ["O", 0.868, 0.4706, 0.7391], ["O", 0.9916, 0.5212, 0.9665], ["Ba", 0.3405, 0.4768, 0.7903], ["Ga", 0.7306, 0.2809, 0.7409], ["Ba", 0.7532, 0.1314, 0.8196], ["O", 0.3576, 0.2284, 0.8019], ["Ga", 0.686, 0.848, 0.6702], ["O", 0.8295, 0.1567, 0.9666], ["Ga", 0.5218, 0.3443, 0.8247], ["Ba", 0.5334, 0.6746, 0.9311], ["Ba", 0.2035, 0.1599, 0.9264], ["Ba", 0.0473, 0.1493, 0.6287], ["O", 0.9379, 0.767, 0.7603], ["O", 0.6219, 0.2612, 0.8092], ["O", 0.5872, 0.5286, 0.813], ["O", 0.5173, 0.6212, 0.7445], ["O", 0.7832, 0.1851, 0.7662], ["Ba", 0.3618, 0.0835, 0.7099], ["O", 0.1544, 0.1278, 0.7073], ["O", 0.8943, 0.3702, 0.8971], ["O", 0.1646, 0.3296, 0.8849], ["O", 0.4978, 0.4943, 0.9678], ["O", 0.5549, 0.8416, 0.8092], ["O", 0.6905, 0.2213, 0.704], ["Ga", 0.2842, 0.7823, 0.8824], ["O", 0.9973, 0.5046, 0.5913], ["Ga", 0.6238, 0.3409, 0.6827], ["O", 0.8811, 0.9957, 0.7606], ["O", 0.9707, 0.9759, 0.5919], ["O", 0.7261, 0.951, 0.7036], ["O", 0.7807, 0.8662, 0.9174], ["O", 0.6694, 0.3308, 0.9678], ["O", 0.96, 0.246, 0.7181], ["O", 0.6634, 0.3424, 0.592], ["Ba", 0.1149, 0.6817, 0.7545], ["O", 0.9395, 0.1475, 0.919], ["O", 0.9032, 0.2225, 0.6623], ["Ba", 0.6823, 0.5245, 0.7626], ["O", 0.5486, 0.4072, 0.7094], ["O", 0.8423, 0.15, 0.5916], ["O", 0.8086, 0.6625, 0.9668], ["O", 0.1434, 0.3073, 0.7572], ["O", 0.0517, 0.9667, 0.888], ["O", 0.8536, 0.0879, 0.8653], ["Ba", 0.694, 0.7429, 0.8431], ["O", 0.5252, 0.9977, 0.5911], ["Ga", 0.3261, 0.8506, 0.9503], ["Ga", 0.948, 0.1897, 0.7548], ["O", 0.9977, 0.9974, 0.9657], ["O", 0.1781, 0.3252, 0.966], ["Ga", 0.568, 0.4154, 0.8839], ["O", 0.5028, 0.5497, 0.5895], ["Ga", 0.4636, 0.1499, 0.7857], ["O", 0.3585, 0.1812, 0.9672], ["Ga", 0.9747, 0.2754, 0.8776], ["O", 0.5398, 0.2168, 0.7519], ["O", 0.7993, 0.6674, 0.5899], ["Ba", 0.5158, 0.4013, 0.6244], ["O", 0.7711, 0.4621, 0.6607], ["O", 0.3322, 0.681, 0.5909], ["Ga", 0.1606, 0.2912, 0.7184], ["O", 0.3596, 0.8872, 0.8508], ["Ga", 0.1355, 0.5648, 0.8364], ["Ba", 0.9463, 0.8772, 0.7081], ["O", 0.2009, 0.6686, 0.8051], ["Ga", 0.3215, 0.5027, 0.8744], ["Ba", 0.3447, 0.9657, 0.6234], ["Ga", 0.8082, 0.1397, 0.6931], ["Ba", 0.1127, 0.4545, 0.934], ["Ba", 0.7171, 0.2079, 0.6277], ["O", 0.9601, 0.3934, 0.8447], ["O", 0.4933, 0.9974, 0.9659], ["Ba", 0.9619, 0.7366, 0.9289], ["O", 0.1862, 0.7949, 0.7071], ["O", 0.151, 0.8249, 0.5917], ["Ba", 0.9451, 0.6853, 0.6269], ["O", 0.1702, 0.3656, 0.5932], ["O", 0.5572, 0.6586, 0.6805], ["Ga", 0.9052, 0.0021, 0.8931], ["O", 0.5087, 0.55, 0.8814], ["O", 0.4617, 0.2752, 0.8592], ["O", 0.2984, 0.8802, 0.9144], ["O", 0.333, 0.1705, 0.5946], ["Ga", 0.3816, 0.8357, 0.8151], ["O", 0.762, 0.5386, 0.8739], ["O", 0.5774, 0.9036, 0.6495], ["Ga", 0.9423, 0.9002, 0.7824], ["Ba", 0.2004, 0.0287, 0.8441], ["Ga", 0.9035, 0.4957, 0.8707], ["Ba", 0.6648, 0.8304, 0.6059], ["Ga", 0.4813, 0.5375, 0.7099], ["O", 0.4777, 0.1933, 0.6624], ["Ba", 0.3476, 0.7173, 0.6762], ["O", 0.2809, 0.4673, 0.7038], ["O", 0.1539, 0.5794, 0.6421], ["O", 0.3223, 0.6458, 0.8963], ["Ga", 0.521, 0.349, 0.9544], ["Ga", 0.1679, 0.5327, 0.6072], ["O", 0.3324, 0.6872, 0.9649], ["Ba", 0.6766, 0.1746, 0.9277], ["O", 0.5234, 0.3284, 0.9177], ["O", 0.1692, 0.8447, 0.9669], ["O", 0.2876, 0.5316, 0.8395], ["O", 0.949, 0.9143, 0.8177], ["Ba", 0.5955, 0.8864, 0.7544], ["O", 0.3764, 0.9524, 0.7869], ["O", 0.8505, 0.8682, 0.6548], ["Ba", 0.9872, 0.478, 0.6869], ["O", 0.6788, 0.8586, 0.9676], ["O", 0.0922, 0.6572, 0.8661], ["Ga", 0.8451, 0.0043, 0.9487]]}, "structure_after_r2scan": {"lattice_angstrom": [[9.228, 5.328, 0.0], [-9.228, 5.328, 0.0], [0.0, 0.0, 49.14]], "sites_fractional": [["Si", 0.9971, 0.4993, 0.5576], ["Si", 0.1621, 0.8301, 0.5589], ["Si", 0.9952, 0.992, 0.5587], ["Si", 0.1663, 0.3368, 0.5585], ["Si", 0.3311, 0.6673, 0.5573], ["Si", 0.3318, 0.1669, 0.5612], ["Si", 0.4967, 0.5059, 0.5581], ["Si", 0.6663, 0.8336, 0.5455], ["Si", 0.5066, 0.0037, 0.5586], ["Si", 0.6661, 0.3353, 0.5595], ["Si", 0.8302, 0.6663, 0.5581], ["Si", 0.836, 0.1662, 0.5585], ["C", 0.165, 0.6664, 0.5448], ["C", 0.3343, 0.0003, 0.547], ["C", 0.164, 0.1657, 0.5472], ["C", 0.3307, 0.5011, 0.5445], ["C", 0.4981, 0.8336, 0.5443], ["C", 0.4977, 0.3353, 0.5467], ["C", 0.6653, 0.666, 0.5433], ["C", 0.8342, 0.0006, 0.5437], ["C", 0.6696, 0.1695, 0.5456], ["C", 0.8315, 0.5003, 0.5454], ["C", 0.9982, 0.831, 0.5447], ["C", 0.9995, 0.3334, 0.5451], ["Si", 0.1657, 0.666, 0.5067], ["Si", 0.3336, 0.0009, 0.5077], ["Si", 0.1668, 0.1664, 0.5077], ["Si", 0.3318, 0.4991, 0.5065], ["Si", 0.4977, 0.8332, 0.5052], ["Si", 0.4988, 0.3329, 0.5077], ["Si", 0.6666, 0.6648, 0.505], ["Si", 0.8353, 0.0017, 0.5052], ["Si", 0.6673, 0.1682, 0.5071], ["Si", 0.8335, 0.5, 0.507], ["Si", 0.0003, 0.8327, 0.5068], ["Si", 0.9998, 0.3336, 0.5068], ["C", 0.1667, 0.5, 0.4937], ["C", 0.3333, 0.8333, 0.4937], ["C", 0.1667, 1.0, 0.4937], ["C", 0.3333, 0.3333, 0.4937], ["C", 0.5, 0.6667, 0.4937], ["C", 0.5, 0.1667, 0.4937], ["C", 0.6667, 0.5, 0.4937], ["C", 0.8333, 0.8333, 0.4937], ["C", 0.6667, 1.0, 0.4937], ["C", 0.8333, 0.3333, 0.4937], ["C", 0.0, 0.6667, 0.4937], ["C", 0.0, 0.1667, 0.4937], ["Si", 0.1667, 0.5, 0.4552], ["Si", 0.3333, 0.8333, 0.4552], ["Si", 0.1667, 1.0, 0.4552], ["Si", 0.3333, 0.3333, 0.4552], ["Si", 0.5, 0.6667, 0.4552], ["Si", 0.5, 0.1667, 0.4552], ["Si", 0.6667, 0.5, 0.4552], ["Si", 0.8333, 0.8333, 0.4552], ["Si", 0.6667, 1.0, 0.4552], ["Si", 0.8333, 0.3333, 0.4552], ["Si", 0.0, 0.6667, 0.4552], ["Si", 0.0, 0.1667, 0.4552], ["C", 0.1667, 0.6667, 0.4424], ["C", 0.3333, 0.0, 0.4424], ["C", 0.1667, 0.1667, 0.4424], ["C", 0.3333, 0.5, 0.4424], ["C", 0.5, 0.8333, 0.4424], ["C", 0.5, 0.3333, 0.4424], ["C", 0.6667, 0.6667, 0.4424], ["C", 0.8333, 0.0, 0.4424], ["C", 0.6667, 0.1667, 0.4424], ["C", 0.8333, 0.5, 0.4424], ["C", 0.0, 0.8333, 0.4424], ["C", 0.0, 0.3333, 0.4424], ["Si", 0.1667, 0.6667, 0.4039], ["Si", 0.3333, 0.0, 0.4039], ["Si", 0.1667, 0.1667, 0.4039], ["Si", 0.3333, 0.5, 0.4039], ["Si", 0.5, 0.8333, 0.4039], ["Si", 0.5, 0.3333, 0.4039], ["Si", 0.6667, 0.6667, 0.4039], ["Si", 0.8333, 0.0, 0.4039], ["Si", 0.6667, 0.1667, 0.4039], ["Si", 0.8333, 0.5, 0.4039], ["Si", 0.0, 0.8333, 0.4039], ["Si", 0.0, 0.3333, 0.4039], ["C", 1.0, 0.5, 0.3913], ["C", 0.1667, 0.8333, 0.3913], ["C", 0.0, 0.0, 0.3913], ["C", 0.1667, 0.3333, 0.3913], ["C", 0.3333, 0.6667, 0.3913], ["C", 0.3333, 0.1667, 0.3913], ["C", 0.5, 0.5, 0.3913], ["C", 0.6667, 0.8333, 0.3913], ["C", 0.5, 1.0, 0.3913], ["C", 0.6667, 0.3333, 0.3913], ["C", 0.8333, 0.6667, 0.3913], ["C", 0.8333, 0.1667, 0.3913], ["Si", 1.0, 0.5, 0.3527], ["Si", 0.1667, 0.8333, 0.3527], ["Si", 0.0, 0.0, 0.3527], ["Si", 0.1667, 0.3333, 0.3527], ["Si", 0.3333, 0.6667, 0.3527], ["Si", 0.3333, 0.1667, 0.3527], ["Si", 0.5, 0.5, 0.3527], ["Si", 0.6667, 0.8333, 0.3527], ["Si", 0.5, 1.0, 0.3527], ["Si", 0.6667, 0.3333, 0.3527], ["Si", 0.8333, 0.6667, 0.3527], ["Si", 0.8333, 0.1667, 0.3527], ["C", 0.1667, 0.6667, 0.3399], ["C", 0.3333, 0.0, 0.3399], ["C", 0.1667, 0.1667, 0.3399], ["C", 0.3333, 0.5, 0.3399], ["C", 0.5, 0.8333, 0.3399], ["C", 0.5, 0.3333, 0.3399], ["C", 0.6667, 0.6667, 0.3399], ["C", 0.8333, 0.0, 0.3399], ["C", 0.6667, 0.1667, 0.3399], ["C", 0.8333, 0.5, 0.3399], ["C", 0.0, 0.8333, 0.3399], ["C", 0.0, 0.3333, 0.3399], ["H", 0.1667, 0.6667, 0.3181], ["H", 0.3333, 0.0, 0.3181], ["H", 0.1667, 0.1667, 0.3181], ["H", 0.3333, 0.5, 0.3181], ["H", 0.5, 0.8333, 0.3181], ["H", 0.5, 0.3333, 0.3181], ["H", 0.6667, 0.6667, 0.3181], ["H", 0.8333, 0.0, 0.3181], ["H", 0.6667, 0.1667, 0.3181], ["H", 0.8333, 0.5, 0.3181], ["H", 0.0, 0.8333, 0.3181], ["H", 0.0, 0.3333, 0.3181], ["Si", 0.9982, 0.5029, 0.9986], ["Si", 0.165, 0.8333, 0.0002], ["Si", 0.0017, 0.9971, 0.0002], ["Si", 0.1693, 0.3287, 0.9986], ["Si", 0.3325, 0.667, 0.9997], ["Si", 0.3377, 0.1667, 0.0013], ["Si", 0.5005, 0.5006, 0.0016], ["Si", 0.6675, 0.8351, 0.0006], ["Si", 0.4999, 0.9988, 0.9998], ["Si", 0.6727, 0.3338, 0.0014], ["Si", 0.8279, 0.664, 0.9993], ["Si", 0.8359, 0.1644, 0.9993], ["C", 0.1669, 0.6672, 0.0123], ["C", 0.3339, 0.9985, 0.0129], ["C", 0.1685, 0.1639, 0.0127], ["C", 0.3324, 0.4999, 0.0121], ["C", 0.4993, 0.8327, 0.0126], ["C", 0.5037, 0.3344, 0.0136], ["C", 0.665, 0.6678, 0.0133], ["C", 0.8361, 0.9999, 0.013], ["C", 0.6683, 0.1641, 0.0122], ["C", 0.8341, 0.501, 0.0132], ["C", 0.9985, 0.8304, 0.0125], ["C", 0.0018, 0.334, 0.011], ["Si", 0.1665, 0.6665, 0.0509], ["Si", 0.3332, 0.9994, 0.0513], ["Si", 0.1666, 0.166, 0.0511], ["Si", 0.3327, 0.5003, 0.051], ["Si", 0.4995, 0.833, 0.0511], ["Si", 0.5009, 0.3337, 0.0517], ["Si", 0.6665, 0.667, 0.0514], ["Si", 0.8341, 0.0001, 0.0512], ["Si", 0.667, 0.1659, 0.0511], ["Si", 0.8337, 0.5004, 0.0512], ["Si", 0.9996, 0.8325, 0.051], ["Si", 0.0003, 0.3335, 0.0503], ["C", 0.1667, 0.5, 0.0639], ["C", 0.3333, 0.8333, 0.0639], ["C", 0.1667, 1.0, 0.0639], ["C", 0.3333, 0.3333, 0.0639], ["C", 0.5, 0.6667, 0.0639], ["C", 0.5, 0.1667, 0.0639], ["C", 0.6667, 0.5, 0.0639], ["C", 0.8333, 0.8333, 0.0639], ["C", 0.6667, 1.0, 0.0639], ["C", 0.8333, 0.3333, 0.0639], ["C", 0.0, 0.6667, 0.0639], ["C", 0.0, 0.1667, 0.0639], ["Si", 0.1667, 0.5, 0.1025], ["Si", 0.3333, 0.8333, 0.1025], ["Si", 0.1667, 1.0, 0.1025], ["Si", 0.3333, 0.3333, 0.1025], ["Si", 0.5, 0.6667, 0.1025], ["Si", 0.5, 0.1667, 0.1025], ["Si", 0.6667, 0.5, 0.1025], ["Si", 0.8333, 0.8333, 0.1025], ["Si", 0.6667, 1.0, 0.1025], ["Si", 0.8333, 0.3333, 0.1025], ["Si", 0.0, 0.6667, 0.1025], ["Si", 0.0, 0.1667, 0.1025], ["C", 0.1667, 0.6667, 0.1153], ["C", 0.3333, 0.0, 0.1153], ["C", 0.1667, 0.1667, 0.1153], ["C", 0.3333, 0.5, 0.1153], ["C", 0.5, 0.8333, 0.1153], ["C", 0.5, 0.3333, 0.1153], ["C", 0.6667, 0.6667, 0.1153], ["C", 0.8333, 0.0, 0.1153], ["C", 0.6667, 0.1667, 0.1153], ["C", 0.8333, 0.5, 0.1153], ["C", 0.0, 0.8333, 0.1153], ["C", 0.0, 0.3333, 0.1153], ["Si", 0.1667, 0.6667, 0.1537], ["Si", 0.3333, 0.0, 0.1537], ["Si", 0.1667, 0.1667, 0.1537], ["Si", 0.3333, 0.5, 0.1537], ["Si", 0.5, 0.8333, 0.1537], ["Si", 0.5, 0.3333, 0.1537], ["Si", 0.6667, 0.6667, 0.1537], ["Si", 0.8333, 0.0, 0.1537], ["Si", 0.6667, 0.1667, 0.1537], ["Si", 0.8333, 0.5, 0.1537], ["Si", 0.0, 0.8333, 0.1537], ["Si", 0.0, 0.3333, 0.1537], ["C", 1.0, 0.5, 0.1664], ["C", 0.1667, 0.8333, 0.1664], ["C", 0.0, 0.0, 0.1664], ["C", 0.1667, 0.3333, 0.1664], ["C", 0.3333, 0.6667, 0.1664], ["C", 0.3333, 0.1667, 0.1664], ["C", 0.5, 0.5, 0.1664], ["C", 0.6667, 0.8333, 0.1664], ["C", 0.5, 1.0, 0.1664], ["C", 0.6667, 0.3333, 0.1664], ["C", 0.8333, 0.6667, 0.1664], ["C", 0.8333, 0.1667, 0.1664], ["Si", 1.0, 0.5, 0.205], ["Si", 0.1667, 0.8333, 0.205], ["Si", 0.0, 0.0, 0.205], ["Si", 0.1667, 0.3333, 0.205], ["Si", 0.3333, 0.6667, 0.205], ["Si", 0.3333, 0.1667, 0.205], ["Si", 0.5, 0.5, 0.205], ["Si", 0.6667, 0.8333, 0.205], ["Si", 0.5, 1.0, 0.205], ["Si", 0.6667, 0.3333, 0.205], ["Si", 0.8333, 0.6667, 0.205], ["Si", 0.8333, 0.1667, 0.205], ["C", 0.1667, 0.6667, 0.2178], ["C", 0.3333, 0.0, 0.2178], ["C", 0.1667, 0.1667, 0.2178], ["C", 0.3333, 0.5, 0.2178], ["C", 0.5, 0.8333, 0.2178], ["C", 0.5, 0.3333, 0.2178], ["C", 0.6667, 0.6667, 0.2178], ["C", 0.8333, 0.0, 0.2178], ["C", 0.6667, 0.1667, 0.2178], ["C", 0.8333, 0.5, 0.2178], ["C", 0.0, 0.8333, 0.2178], ["C", 0.0, 0.3333, 0.2178], ["H", 0.1667, 0.6667, 0.2396], ["H", 0.3333, 0.0, 0.2396], ["H", 0.1667, 0.1667, 0.2396], ["H", 0.3333, 0.5, 0.2396], ["H", 0.5, 0.8333, 0.2396], ["H", 0.5, 0.3333, 0.2396], ["H", 0.6667, 0.6667, 0.2396], ["H", 0.8333, 0.0, 0.2396], ["H", 0.6667, 0.1667, 0.2396], ["H", 0.8333, 0.5, 0.2396], ["H", 0.0, 0.8333, 0.2396], ["H", 0.0, 0.3333, 0.2396], ["O", 0.8864, 0.432, 0.7394], ["O", 0.9936, 0.5164, 0.9659], ["Ba", 0.3523, 0.4351, 0.791], ["Ga", 0.7477, 0.2433, 0.7405], ["Ba", 0.7928, 0.1114, 0.8193], ["O", 0.3707, 0.184, 0.8021], ["Ga", 0.7035, 0.809, 0.6709], ["O", 0.8321, 0.1481, 0.9656], ["Ga", 0.5354, 0.3015, 0.8251], ["Ba", 0.5306, 0.6596, 0.9306], ["Ba", 0.2023, 0.1265, 0.9286], ["Ba", 0.0655, 0.1429, 0.6257], ["O", 0.9601, 0.728, 0.7617], ["O", 0.6292, 0.2085, 0.8114], ["O", 0.6028, 0.4856, 0.8127], ["O", 0.5289, 0.5844, 0.7445], ["O", 0.7967, 0.14, 0.7646], ["Ba", 0.3871, 0.0484, 0.7104], ["O", 0.1823, 0.0939, 0.7106], ["O", 0.9023, 0.3376, 0.8943], ["O", 0.1788, 0.2987, 0.8889], ["O", 0.4981, 0.4899, 0.9679], ["O", 0.5761, 0.8089, 0.8108], ["O", 0.706, 0.1879, 0.7035], ["Ga", 0.2863, 0.7512, 0.8815], ["O", 0.0017, 0.4986, 0.5912], ["Ga", 0.6387, 0.3148, 0.6826], ["O", 0.8999, 0.9525, 0.759], ["O", 0.9662, 0.9675, 0.5909], ["O", 0.7352, 0.9135, 0.7042], ["O", 0.7822, 0.8386, 0.9187], ["O", 0.6724, 0.3294, 0.9676], ["O", 0.9764, 0.1997, 0.7161], ["O", 0.6664, 0.3358, 0.5924], ["Ba", 0.135, 0.6404, 0.7542], ["O", 0.9427, 0.1157, 0.9183], ["O", 0.9095, 0.189, 0.6611], ["Ba", 0.7, 0.4895, 0.7619], ["O", 0.5692, 0.3786, 0.7106], ["O", 0.8491, 0.1473, 0.5908], ["O", 0.809, 0.6597, 0.967], ["O", 0.154, 0.2729, 0.7573], ["O", 0.056, 0.9245, 0.8893], ["O", 0.878, 0.0567, 0.8652], ["Ba", 0.7108, 0.707, 0.8422], ["O", 0.5281, 0.9942, 0.5911], ["Ga", 0.3266, 0.8387, 0.9506], ["Ga", 0.9611, 0.1447, 0.7528], ["O", 0.9985, 0.9914, 0.9664], ["O", 0.181, 0.3177, 0.966], ["Ga", 0.574, 0.3936, 0.8842], ["O", 0.5034, 0.5414, 0.5901], ["Ga", 0.4808, 0.1094, 0.7859], ["O", 0.3623, 0.1768, 0.968], ["Ga", 0.9826, 0.2258, 0.8855], ["O", 0.5613, 0.1872, 0.7528], ["O", 0.8021, 0.662, 0.5903], ["Ba", 0.5194, 0.3917, 0.6241], ["O", 0.7897, 0.437, 0.6618], ["O", 0.3334, 0.6776, 0.5908], ["Ga", 0.1801, 0.2563, 0.7187], ["O", 0.369, 0.8559, 0.8499], ["Ga", 0.1376, 0.5319, 0.8341], ["Ba", 0.9706, 0.845, 0.7088], ["O", 0.2304, 0.6373, 0.804], ["Ga", 0.3227, 0.4683, 0.874], ["Ba", 0.3443, 0.9594, 0.6223], ["Ga", 0.8176, 0.0996, 0.6916], ["Ba", 0.118, 0.4448, 0.9349], ["Ba", 0.7265, 0.1969, 0.6269], ["O", 0.9463, 0.3862, 0.8365], ["O", 0.4913, 0.991, 0.9657], ["Ba", 0.9551, 0.6961, 0.9298], ["O", 0.2094, 0.764, 0.7074], ["O", 0.149, 0.8194, 0.5917], ["Ba", 0.947, 0.6615, 0.6267], ["O", 0.1734, 0.3584, 0.5924], ["O", 0.5682, 0.6182, 0.6794], ["Ga", 0.9082, 0.9568, 0.8936], ["O", 0.5146, 0.5269, 0.8795], ["O", 0.4742, 0.2464, 0.86], ["O", 0.3063, 0.8521, 0.9136], ["O", 0.3298, 0.166, 0.5948], ["Ga", 0.4033, 0.8057, 0.8151], ["O", 0.7717, 0.5097, 0.8764], ["O", 0.5996, 0.8725, 0.6508], ["Ga", 0.9637, 0.8652, 0.7824], ["Ba", 0.2112, 0.9976, 0.846], ["Ga", 0.9083, 0.4629, 0.8676], ["Ba", 0.6746, 0.8228, 0.6051], ["Ga", 0.4956, 0.5037, 0.7098], ["O", 0.4911, 0.1721, 0.6624], ["Ba", 0.364, 0.6897, 0.6746], ["O", 0.2956, 0.431, 0.7031], ["O", 0.161, 0.5543, 0.6421], ["O", 0.3223, 0.6131, 0.8948], ["Ga", 0.5209, 0.3441, 0.9551], ["Ga", 0.1727, 0.523, 0.6063], ["O", 0.332, 0.6771, 0.9651], ["Ba", 0.673, 0.1671, 0.9291], ["O", 0.5219, 0.3147, 0.9184], ["O", 0.1712, 0.8413, 0.9661], ["O", 0.2652, 0.4645, 0.8391], ["O", 0.9671, 0.8902, 0.8175], ["Ba", 0.6077, 0.8487, 0.7551], ["O", 0.4019, 0.9132, 0.7846], ["O", 0.8745, 0.8344, 0.6582], ["Ba", 0.0026, 0.4415, 0.6864], ["O", 0.672, 0.8489, 0.9672], ["O", 0.1005, 0.6275, 0.8644], ["Ga", 0.8417, 0.9853, 0.9496]]}, "definitions": "The barrier for holes is the channel's valence edge less the insulator's, and that for electrons is the insulator's conduction edge less the channel's. By our own rule, the glass's valence edge passes over one filled level for every 20 anions, which in oxides usually puts it 0.2 to 0.7 eV under the highest, and with nitrogen can put it further. Its conduction edge passes over up to as many empty levels that are spread over fewer than ten atoms.", "run_times": ["r²SCAN and HSE06 on the channel's crystal (8 atoms): 8 s on 16 vCPUs (Intel Xeon).", "melt, quench and vibrations of the glass with PET-MAD, 6 runs (108 atoms): 1,733 to 1,853 s each on 4 vCPUs (AMD EPYC).", "r²SCAN relaxation of the glass in the DFT code, 6 runs (108 atoms): 305 to 753 s each on 16 vCPUs (AMD EPYC, Intel Xeon).", "levels of the glass in the DFT code, once with HSE06 and twice with dielectric-dependent PBE0, 6 runs (108 atoms): 420 to 962 s each on 16 vCPUs (AMD EPYC, Intel Xeon).", "melt and quench of the insulator on the channel with PET-MAD, 10 runs (279 atoms): 776 to 3,261 s each on 16 vCPUs (AMD EPYC, Intel Xeon).", "r²SCAN relaxation of the stack in the DFT code, 10 runs (375 atoms): 189 to 953 s each on 16 vCPUs (AMD EPYC, Intel Xeon)."]}